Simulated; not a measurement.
{"material": "amorphous SiO₂/largely crystalline HfO₂ with an oxide layer of 75% Ca and 25% V", "family": "dipole layers between amorphous silica and largely crystalline hafnia", "design": {"dopant": "Ca", "codopant": "V", "share": 25}, "added_cations_1e14_per_cm2": {"Ca": 5.44, "V": 1.81}, "method": "Learned potentials made this structure. NEP89 quenched the two films, and PET-MAD relaxed them, and then, with every mass set to 25 u, melted the middle of the stack at 5000 K, held it at 3200 K for 4.5 ps, cooled it to 1400 K in 9 ps and then to 100 K, and relaxed it. r²SCAN at 500 eV (PAW, Γ point, dipole correction) then relaxed it for up to 12 steps, towards 0.12 eV/Å. Atoms tagged 0 stayed where the potentials put them, and those tagged 2 moved as one body. The undoped stacks' and crystalline oxides' values were calculated beforehand in the DFT code, with the same PAW files. A threshold shift is the vacuum step of a blank, which is the same stack with a layer of HfO₂, less this stack's.", "check_against_measurements": "This method missed its check: for six elements, differences between mean shifts were 0.32 V off, where 0.25 was allowed and predicting no change gives 0.44. That supports a large change's direction, and not its size. The other quantities are unchecked. No measured shift was compared for Ca. No measured shift was compared for V.", "limits": "There is no silicon channel, gate metal or fixed charge, and the layer was put at the interface by hand. The potentials have no explicit long-range electrostatics. PET-MAD's energies favour large dipoles more than r²SCAN's do, so it probably exaggerates differences between layers. The slab's free faces can set its gap. The melt's height is fixed by an assumed volume for each oxide, which the added thickness mostly repeats.", "note": "This is one small glass. Its step scatters from glass to glass by 0.6 to 1.2 V, depending on the layer, so only the mean of many is a prediction. A state's shares are as the DFT code divides it among the atoms, and another division would give other shares.", "zero_of_the_shifts": "The blank only adds HfO₂ to HfO₂, which should shift nothing, yet its vacuum step lies 0.26 ± 0.05 V from that of the stack with no layer, for an unknown cause. So the zero of these shifts is unsure by about that much, and those from the blank were mostly more negative than the measured ones.", "threshold_shift_of_all_cells_V": {"mean": -0.585, "standard_error": 0.078, "cells": 127, "mean_from_the_stack_with_no_layer": -0.326}, "r2SCAN": {"vacuum_step_hafnia_less_silica_eV": -2.018, "slab_gap_eV": 1.09, "highest_filled_state_shares": {"O": 0.94, "Si": 0.04, "Hf": 0.0, "V": 0.0, "Ca": 0.02}, "lowest_empty_state_shares": {"O": 0.24, "Si": 0.0, "Hf": 0.02, "V": 0.73, "Ca": 0.01}, "threshold_shift_V": 0.557, "largest_force_left_eV_per_angstrom": 0.11, "dopants": {"Ca": {"effective_coordination_number": 4.13, "oxygen_bond_angstrom": 2.294, "share_of_its_oxygens_on_Si": 0.64, "share_of_its_oxygens_on_Hf": 0.32}, "V": {"effective_coordination_number": 3.91, "oxygen_bond_angstrom": 1.742, "share_of_its_oxygens_on_Si": 0.22, "share_of_its_oxygens_on_Hf": 0.67}}, "Si_O_Si_bridges": 42, "oxygens_on_one_Si": 12, "O_O_bonds": 0}, "structure_from_the_learned_potentials": {"cell_angstrom": [10.5, 10.5, 29.0], "elements": "O Si O O O O O O O O O O O Si Si Si O O Si Si O O O O Si Si O Si Si O Si O Si O O O O Si O Si Si O O O Si O O O O O Si O O O O O O O Si O Si O Si O O Si Si Si Si O O O Hf O O Hf Hf O O O O O O O O O O O O Hf O O O Hf O Hf O O O O O O Hf O Hf O O Hf Hf Hf O O Hf O O O Hf Hf O O O O Hf O Hf Hf O Hf O Hf O Hf O O Hf Hf O O O Hf O O O Hf V O O O V O Ca O Ca O Ca Ca Ca O O O Ca O O", "tags": "0110011100010000110011011111000110010011100000101001011000011110001100111112112222211121222111121121222111221121222211221121212211222112221112121111111111111111111", "positions_angstrom": [[9.02, 7.674, 6.135], [8.076, 0.108, 11.502], [3.211, 6.288, 11.72], [6.569, 7.898, 8.745], [5.704, 0.952, 7.787], [7.78, 1.676, 11.366], [8.142, 4.58, 14.455], [2.757, 1.844, 9.668], [7.184, 9.766, 6.197], [5.627, 4.313, 5.569], [6.888, 3.154, 7.454], [10.457, 1.817, 10.853], [9.786, 10.264, 6.095], [10.114, 6.482, 6.473], [3.222, 9.884, 6.415], [6.782, 3.162, 5.825], [10.252, 6.184, 13.863], [9.755, 8.708, 14.47], [4.653, 4.762, 6.835], [9.652, 3.538, 6.11], [5.46, 5.911, 10.316], [1.587, 3.622, 11.412], [3.261, 10.345, 7.967], [5.838, 2.521, 9.902], [6.832, 5.001, 13.356], [4.042, 5.307, 10.782], [1.547, 10.145, 10.341], [9.732, 4.636, 14.041], [9.175, 4.836, 8.732], [6.327, 1.685, 5.335], [5.993, 0.391, 6.263], [7.345, 9.785, 10.342], [0.58, 0.412, 11.479], [0.166, 2.249, 5.968], [3.303, 5.57, 6.41], [9.826, 3.824, 12.645], [5.41, 5.811, 7.801], [2.508, 6.942, 6.827], [1.379, 0.532, 12.829], [6.303, 2.417, 11.506], [7.949, 8.548, 9.453], [2.224, 7.022, 8.42], [3.272, 8.268, 6.335], [9.987, 6.098, 8.065], [8.67, 9.215, 6.626], [1.891, 0.118, 5.794], [8.9, 7.622, 10.336], [4.352, 3.371, 7.671], [5.568, 1.357, 12.604], [10.084, 5.055, 5.663], [0.534, 0.724, 6.497], [9.963, 4.421, 10.109], [1.067, 7.062, 6.116], [9.628, 10.122, 11.637], [6.659, 3.786, 12.274], [8.748, 9.251, 8.247], [8.274, 3.358, 5.254], [9.363, 3.619, 7.693], [5.638, 2.512, 8.26], [4.141, 3.702, 11.404], [6.149, 0.247, 13.706], [5.43, 6.44, 17.994], [0.004, 3.367, 11.259], [4.597, 10.316, 5.695], [0.81, 0.624, 8.127], [6.348, 6.304, 9.0], [2.85, 3.26, 10.448], [0.328, 7.532, 14.759], [2.168, 0.381, 9.017], [7.698, 5.417, 8.996], [6.722, 0.621, 15.157], [2.99, 4.69, 9.602], [0.246, 7.526, 18.242], [6.754, 8.416, 16.212], [7.156, 8.864, 20.035], [1.926, 0.748, 23.314], [1.851, 10.227, 19.593], [0.082, 6.071, 19.664], [3.675, 7.147, 23.745], [3.675, 9.954, 23.686], [7.174, 9.956, 23.694], [7.177, 1.897, 23.744], [3.676, 4.705, 23.691], [7.218, 0.875, 19.927], [7.152, 3.587, 20.114], [2.053, 6.383, 18.15], [8.916, 4.751, 21.738], [4.15, 7.894, 16.02], [8.924, 7.472, 21.93], [8.925, 0.75, 23.316], [5.424, 9.999, 21.732], [5.319, 9.032, 18.079], [2.528, 5.278, 15.561], [5.418, 10.336, 19.638], [1.909, 8.86, 18.13], [1.926, 5.999, 23.318], [0.141, 8.835, 20.038], [1.811, 7.901, 14.234], [8.914, 10.0, 21.732], [8.547, 6.289, 17.888], [7.173, 4.707, 23.699], [5.424, 4.751, 21.737], [5.427, 0.75, 23.318], [5.907, 3.812, 17.888], [5.389, 4.937, 19.567], [3.68, 8.86, 20.084], [3.675, 1.895, 23.744], [0.176, 3.336, 22.218], [0.05, 2.311, 18.508], [1.999, 4.955, 19.609], [1.923, 4.747, 21.736], [8.909, 1.074, 17.936], [3.677, 8.585, 22.215], [1.926, 2.22, 21.926], [5.426, 7.472, 21.932], [1.923, 9.996, 21.731], [3.658, 7.587, 18.455], [8.818, 5.065, 19.573], [0.173, 9.954, 23.684], [0.176, 7.147, 23.744], [3.636, 3.67, 19.889], [1.667, 1.158, 17.934], [0.176, 8.584, 22.214], [3.901, 0.024, 16.339], [7.176, 3.34, 22.221], [8.93, 10.179, 19.616], [7.177, 7.148, 23.746], [3.676, 3.336, 22.218], [0.266, 3.56, 20.079], [7.226, 2.343, 18.504], [0.177, 1.896, 23.743], [8.924, 6.001, 23.321], [5.428, 2.222, 21.932], [7.093, 6.157, 19.913], [7.127, 7.631, 18.41], [5.427, 6.0, 23.322], [8.926, 2.224, 21.93], [0.174, 4.705, 23.689], [5.609, 1.2, 18.013], [3.66, 1.569, 17.507], [3.74, 6.177, 19.919], [1.926, 7.47, 21.928], [1.39, 3.874, 17.77], [7.175, 8.589, 22.218], [5.187, 9.173, 15.995], [0.227, 7.154, 16.316], [0.105, 0.869, 19.919], [7.405, 10.014, 12.898], [1.749, 3.951, 16.029], [4.987, 9.601, 14.116], [1.186, 6.526, 10.084], [8.926, 8.858, 18.05], [2.557, 10.028, 14.307], [0.192, 3.856, 15.135], [8.702, 7.869, 12.563], [8.519, 9.908, 15.925], [6.717, 5.202, 16.32], [7.251, 6.356, 12.692], [2.894, 2.679, 15.914], [5.591, 5.16, 14.386], [3.668, 6.477, 13.931], [8.897, 3.589, 18.147], [3.619, 0.809, 19.467]]}, "structure_after_r2SCAN": {"cell_angstrom": [10.5, 10.5, 29.0], "elements": "O Si O O O O O O O O O O O Si Si Si O O Si Si O O O O Si Si O Si Si O Si O Si O O O O Si O Si Si O O O Si O O O O O Si O O O O O O O Si O Si O Si O O Si Si Si Si O O O Hf O O Hf Hf O O O O O O O O O O O O Hf O O O Hf O Hf O O O O O O Hf O Hf O O Hf Hf Hf O O Hf O O O Hf Hf O O O O Hf O Hf Hf O Hf O Hf O Hf O O Hf Hf O O O Hf O O O Hf V O O O V O Ca O Ca O Ca Ca Ca O O O Ca O O", "tags": "0110011100010000110011011111000110010011100000101001011000011110001100111112112222211121222111121121222111221121222211221121212211222112221112121111111111111111111", "positions_angstrom": [[9.02, 7.674, 6.135], [8.012, 0.147, 11.467], [3.101, 6.338, 11.56], [6.569, 7.898, 8.745], [5.704, 0.952, 7.787], [7.733, 1.71, 11.303], [7.997, 4.689, 14.258], [2.756, 1.82, 9.687], [7.184, 9.766, 6.197], [5.627, 4.313, 5.569], [6.888, 3.154, 7.454], [10.394, 1.81, 10.68], [9.786, 10.264, 6.095], [10.114, 6.482, 6.473], [3.222, 9.884, 6.415], [6.782, 3.162, 5.825], [10.102, 6.2, 13.53], [9.639, 8.723, 14.273], [4.653, 4.762, 6.835], [9.652, 3.538, 6.11], [5.401, 5.903, 10.274], [1.542, 3.551, 11.437], [3.261, 10.345, 7.967], [5.784, 2.553, 9.874], [6.673, 5.088, 13.186], [3.952, 5.327, 10.672], [1.515, 10.13, 10.324], [9.574, 4.673, 13.821], [9.175, 4.836, 8.732], [6.327, 1.685, 5.335], [5.993, 0.391, 6.263], [7.296, 9.743, 10.361], [0.497, 0.437, 11.383], [0.166, 2.249, 5.968], [3.303, 5.57, 6.41], [9.67, 3.737, 12.514], [5.41, 5.811, 7.801], [2.508, 6.942, 6.827], [1.228, 0.643, 12.754], [6.269, 2.471, 11.435], [7.938, 8.548, 9.434], [2.224, 7.022, 8.42], [3.272, 8.268, 6.335], [9.987, 6.098, 8.065], [8.67, 9.215, 6.626], [1.891, 0.118, 5.794], [8.895, 7.611, 10.295], [4.352, 3.371, 7.671], [5.475, 1.452, 12.494], [10.084, 5.055, 5.663], [0.534, 0.724, 6.497], [9.994, 4.452, 10.082], [1.067, 7.062, 6.116], [9.556, 10.148, 11.578], [6.636, 3.864, 12.122], [8.748, 9.251, 8.247], [8.274, 3.358, 5.254], [9.363, 3.619, 7.693], [5.638, 2.512, 8.26], [4.079, 3.762, 11.367], [5.98, 0.327, 13.586], [5.169, 6.455, 17.643], [-0.031, 3.33, 11.182], [4.597, 10.316, 5.695], [0.81, 0.624, 8.127], [6.348, 6.304, 9.0], [2.799, 3.252, 10.442], [0.18, 7.508, 14.491], [2.168, 0.381, 9.017], [7.698, 5.417, 8.996], [6.433, 0.665, 15.082], [2.884, 4.647, 9.545], [-0.038, 7.518, 17.897], [6.527, 8.437, 15.901], [6.88, 8.884, 19.683], [1.634, 0.76, 22.949], [1.567, 10.233, 19.217], [-0.199, 6.079, 19.321], [3.384, 7.159, 23.381], [3.383, 9.966, 23.322], [6.882, 9.968, 23.329], [6.885, 1.909, 23.38], [3.384, 4.716, 23.327], [6.962, 0.892, 19.584], [6.878, 3.595, 19.749], [1.782, 6.406, 17.835], [8.624, 4.763, 21.373], [3.902, 7.962, 15.73], [8.633, 7.484, 21.566], [8.633, 0.762, 22.952], [5.132, 10.011, 21.368], [5.078, 9.061, 17.754], [2.403, 5.313, 15.311], [5.138, 10.366, 19.304], [1.615, 8.875, 17.74], [1.634, 6.01, 22.954], [-0.135, 8.849, 19.68], [1.659, 7.885, 13.986], [8.623, 10.011, 21.368], [8.279, 6.297, 17.55], [6.882, 4.718, 23.335], [5.133, 4.762, 21.372], [5.135, 0.761, 22.953], [5.598, 3.802, 17.554], [5.11, 4.954, 19.214], [3.383, 8.871, 19.711], [3.384, 1.907, 23.379], [-0.115, 3.347, 21.854], [-0.219, 2.318, 18.146], [1.728, 4.978, 19.27], [1.632, 4.758, 21.371], [8.644, 1.072, 17.578], [3.386, 8.596, 21.851], [1.635, 2.232, 21.562], [5.134, 7.484, 21.568], [1.631, 10.007, 21.366], [3.384, 7.602, 18.09], [8.548, 5.059, 19.217], [-0.118, 9.966, 23.319], [-0.115, 7.159, 23.379], [3.361, 3.677, 19.556], [1.39, 1.164, 17.578], [-0.116, 8.596, 21.85], [3.661, 0.065, 16.088], [6.884, 3.352, 21.856], [8.658, 10.191, 19.259], [6.885, 7.16, 23.382], [3.385, 3.347, 21.853], [-0.047, 3.574, 19.71], [6.952, 2.339, 18.154], [-0.114, 1.907, 23.378], [8.633, 6.013, 22.957], [5.136, 2.234, 21.568], [6.821, 6.167, 19.566], [6.857, 7.644, 18.075], [5.135, 6.012, 22.957], [8.634, 2.235, 21.565], [-0.117, 4.717, 23.325], [5.318, 1.23, 17.735], [3.393, 1.635, 17.212], [3.48, 6.191, 19.556], [1.634, 7.481, 21.564], [1.227, 3.858, 17.482], [6.884, 8.601, 21.854], [4.975, 9.222, 15.729], [0.006, 7.008, 16.003], [-0.175, 0.889, 19.558], [7.326, 10.127, 12.893], [1.59, 4.0, 15.748], [4.804, 9.674, 13.873], [1.115, 6.581, 10.058], [8.665, 8.859, 17.699], [2.351, 10.02, 14.163], [0.006, 3.914, 14.942], [8.516, 7.911, 12.446], [8.326, 9.964, 15.624], [6.563, 5.178, 16.088], [6.977, 6.494, 12.572], [2.672, 2.69, 15.565], [5.417, 5.144, 14.197], [3.572, 6.528, 13.735], [8.614, 3.604, 17.763], [3.322, 0.822, 19.143]]}, "run_times": ["melt and quench of 2 cells with the learned potential PET-MAD, 64 runs (163 atoms): 2,409 to 5,309 s each on 4 vCPUs (AMD EPYC, Intel Xeon).", "r²SCAN relaxation, 127 runs (163 atoms): 123 to 1,104 s each on 16 vCPUs (AMD EPYC, Intel Xeon).", "HSE06 single point, 4 runs (163 atoms): 705 to 958 s each on 16 vCPUs (AMD EPYC, Intel Xeon)."]}